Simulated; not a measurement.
{"formula": "CsBr", "space_group": "Pm-3m", "property": "orbital make-up of the electronic states", "method": {"name": "r²SCAN+rVV10, with Löwdin's projections of the states", "program": "our DFT code", "known_error": "In our tests on 61 crystals, our DFT code and VASP agreed within 0.05 eV on a centre and 1 point on a share nine times in ten, but another choice of orbitals often changes a share by 10 to 60% of itself, and typically moves a centre by 0.1 eV, or by 0.3 for an early metal's d and 0.7 for a metal's p."}, "notes": ["Our DFT code projects the states on free atoms' orbitals, made orthogonal by Löwdin's method, and our own script averages over energy, so counts and shares are approximate.", "A shell's centre is the mean energy of the middle 80% of its filled states, over all its element's atoms, and its marks are the means around their 10% and 90% points. Its count includes its share of the bonds, so a formally empty shell has one too.", "Energies are from the valence-band top, and states are counted down to −17 eV. A shell may have gaps between its marks, so its centre is a mean and needn't be a level. Weight in a distant band can pull a mark far out, and the centre too.", "The shares of the highest filled and the lowest empty state are means over any states that are degenerate with them. Those within 0.3 eV can differ, since a flatter band nearby can outweigh that state.", "The empty d shell of Cs isn't projected on, so the other atoms' shares take in part of that weight.", "These states are calculated without spin–orbit coupling, which would split Br 4p and Cs 5p.", "The remaining notes are on the crystal's structure and ground state.", "The gap of a halide in r²SCAN+rVV10 is typically 25 to 35% too narrow, by our tests."], "caution": "Some of these results are doubtful; see the notes after them.", "values": {"filled_shells": {"Cs 5p": {"electrons_per_atom": 6.0, "centre_eV": -6.68, "lower_mark_eV": -7.0, "upper_mark_eV": -6.4}, "Br 4p": {"electrons_per_atom": 5.8, "centre_eV": -0.54, "lower_mark_eV": -1.0, "upper_mark_eV": -0.1}}, "shares_within_0.3_eV_of_the_valence_band_top_percent": {"Br 4p": 98, "the rest": 2}, "shares_within_0.3_eV_of_the_conduction_band_bottom_percent": {"the rest": 100}, "shares_of_the_highest_filled_state_percent": {"Br 4p": 97, "the rest": 3}, "shares_of_the_lowest_empty_state_percent": {"the rest": 100}}, "structure": {"cell": {"a": 4.261}, "sites": [["Cs", "1a", 0, 0, 0], ["Br", "1b", 0.5, 0.5, 0.5]], "relaxed_in": "r²SCAN+rVV10", "starting_structure": "a measured one from the Crystallography Open Database"}, "ground_state": {"method": "r²SCAN+rVV10", "program": "our DFT code", "energy_above_hull_meV_per_atom": 0, "magnetic_order": "none"}, "notes_on_the_results": {"notes": ["The highest energy at which Cs 5p holds most of the states is −6.28 eV, and the next band begins 4.90 eV above that.", "The rest of the states lies in shells that aren't named, such as most elements' outer s, or in no orbital, as between the atoms. At the conduction-band bottom it is so large that the named shells are a poor description. Most metals' empty p shells aren't projected on, so their neighbours' counts and shares take in part of that weight.", "The remaining notes are on the crystal's structure and ground state.", "Only estimates put some other structures of this formula higher, so one may still be lower. They rest on stored DFT results in our DFT code's r²SCAN, shifted by a fit to the scale of our DFT code's r²SCAN+rVV10. Only the shift depends on structures that a learned potential relaxed."]}, "run_times": {"this_property": ["Our DFT code, r²SCAN+rVV10 single point with density of states (2 atoms, 6×6×6 k-mesh, 13×13×13 k-mesh for the density of states): 4 s on 4 vCPUs (AMD EPYC)."]}}